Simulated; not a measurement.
{"material": "amorphous AlN", "defect": "N vacancy", "method": "These results are calculated by density functional theory, in the hybrid HSE06 unless a key names another functional. The film is modelled by 6 periodic cells, with no surface, which were chosen from 12 for a low energy and a wide gap. First the learned potential PET-MAD-S 1.6 quenched them from the melt at about 100 K/ps, with springs to keep hot anions from pairing. r²SCAN then aged each by keeping whichever of over 100 local disturbances lowered it, and r²SCAN+rVV10 relaxed it to zero stress. Plain r²SCAN then relaxed its atoms once more. Each site is a random N atom of a cell. The film only relaxes about the defect, and isn't melted or annealed with it. The search can move the defect by a bond or more, and to another place at each charge. Our plane-wave PAW DFT code relaxed each charge at fixed volume and spin, first in r²SCAN (500 eV) from distorted starts and from the neighbouring charges' structures, and then in HSE06 (450 eV) from the best of those, at the k-point (¼, ¼, ¼), with Γ too for the band edges. Spin–orbit coupling and zero-point motion are left out. Charged cells have Kumagai and Oba's correction, and vertical levels that of Gake et al., both in our own code, with the film's dielectric constants from perturbation theory in r²SCAN, at Γ in one to three of its cells.", "known_error": "In our tests, mostly on vacancies, H and main-group guests in oxides and nitrides, a site's thermodynamic level in HSE06 moved by 0.05 eV in VASP at the same structures (root mean square), by 0.2 in a cell four times as large, and by 0.2 with 60% more starts, which moved a mean of six sites by 0.1. Most hardly moved, and a few by 1 eV or more. Those starts moved HSE06's vertical levels by 0.4 eV, and formation energies in both HSE06 and r²SCAN by 0.2, apart from two sites in Si₃N₄. Where we compared them, HSE06's gaps of such cells lay from about 1.5 eV under measured ones (SiO₂ and AlN) to about 1 over (Nb₂O₅), so whether a level near an edge is in a real film's gap isn't settled.", "check_against_measurements": "We found no measured level of an identified defect in an amorphous nitride. In HSE06, eleven vertical levels in amorphous oxides were 0.9 eV from measured absorption, photoemission and detrapping energies (root mean square), which misses our bar of 0.6, though an absorption also has the attraction that these leave out. The error in a change was 1.2 eV, against 2.1 for predicting none. HSE06's thermodynamic levels in two silicate glasses failed against redox potentials in melts: under 80% of pairs were in order, and changes were worse than predicting none. A melt compensates each charge and these cells don't, and the errors follow the defect's charge, by about 1 eV for each unit.", "definitions": "A level is the Fermi level at which two relaxed charges are equal in energy, whatever barrier lies between them. A vertical level keeps the atoms of its first charge, and has no attraction between electron and hole. Each method's edges are its own highest filled and lowest empty levels of the same cell with nothing added. They can be tail states, and they and the film's own traps can lie on the miscoordinated atoms that a fast quench leaves. U is the level at which a charge gains an electron less that at which it loses one. It is given only at sites where every carrier is on or beside the defect, so its mean needn't be the difference of the mean levels. A carrier counts as spread if under about half of it lies in a sphere of 15 atoms' volume. So small a cell can't hold a shallow, hydrogen-like state. A state with no unpaired electron is spin-restricted. Each method has its own state of each charge, which is the lowest that it found, except that one with a spread carrier has to be 0.7 eV lower to count, and one with a carrier trapped elsewhere 0.5 eV. Charges that weren't tried can be lower, as the film itself can trap further carriers. A bond is any contact within 0.45 Å of the covalent radii's sum that no third atom bridges at over 80°. Formation energies have the Fermi level at the method's own valence edge, and exchange atoms with N₂ molecules. They leave out what the glass itself gained, where undoing the defect shows a gain. That as first relaxed is of the vacancy where it was made, with no search. An atom's spin or share is that in its Voronoi cell.", "charges_tried": ["+3", "+2", "+1", "0", "−1"], "site": "2 of 6", "place_angstrom": [5.36, 6.72, 0.66], "bonds_of_the_N_that_was_there_in_r2scan": "Al at 1.83, Al at 1.87, Al at 1.92, Al at 1.92 Å", "the_host_cells_atoms_by_number_of_bonds_in_r2scan": {"Al": {"4": 53, "5": 1}, "N": {"3": 3, "4": 47, "5": 4}}, "structure_before_relaxing_made_from_the_r2scan_host": {"lattice_angstrom": [[10.742, 0.172, 0.075], [0.171, 10.471, 0.019], [0.075, 0.019, 10.5]], "positions_angstrom": {"Al1": [9.69, 9.72, 7.01], "Al2": [7.96, 9.55, 8.85], "Al3": [1.44, 8.72, 1.85], "Al4": [10.16, 3.33, 4.6], "Al5": [1.28, 1.57, 2.38], "Al6": [2.78, 4.2, 3.59], "Al7": [6.83, 9.28, 5.99], "Al8": [10.4, 0.65, 5.07], "Al9": [3.72, 4.51, 6.25], "Al10": [6.94, 7.58, 0.32], "Al11": [4.84, 2.05, 5.24], "Al12": [8.0, 5.12, 9.97], "Al13": [9.15, 7.67, 5.15], "Al14": [3.3, 7.26, 6.69], "Al15": [6.4, 3.87, 7.47], "Al16": [8.23, 5.8, 2.76], "Al17": [6.17, 9.57, 2.76], "Al18": [10.28, 2.61, 10.4], "Al19": [5.05, 0.64, 0.09], "Al20": [1.23, 2.84, 7.43], "Al21": [0.98, 8.17, 5.29], "Al22": [10.29, 7.04, 7.98], "Al23": [7.89, 0.33, 0.85], "Al24": [9.66, 4.16, 7.92], "Al25": [7.35, 6.65, 7.87], "Al26": [6.03, 6.6, 5.17], "Al27": [0.75, 3.98, 2.06], "Al28": [9.0, 8.18, 1.91], "Al29": [2.38, 1.64, 5.2], "Al30": [8.74, 3.0, 1.98], "Al31": [2.7, 0.1, 10.37], "Al32": [10.61, 9.78, 9.91], "Al33": [7.98, 2.14, 9.49], "Al34": [5.94, 2.25, 2.35], "Al35": [1.61, 10.34, 7.5], "Al36": [5.25, 5.43, 2.08], "Al37": [3.67, 3.27, 0.72], "Al38": [10.5, 6.81, 0.25], "Al39": [5.08, 8.67, 8.66], "Al40": [6.81, 4.18, 4.36], "Al41": [0.39, 6.34, 3.15], "Al42": [6.09, 0.75, 7.74], "Al43": [3.8, 10.45, 2.84], "Al44": [4.26, 8.19, 0.99], "Al45": [1.86, 4.78, 9.13], "Al46": [0.87, 5.23, 5.67], "Al47": [8.82, 1.64, 6.78], "Al48": [7.56, 1.15, 4.05], "Al49": [3.49, 7.35, 3.75], "Al50": [4.03, 9.53, 5.79], "Al51": [2.53, 5.95, 1.22], "Al52": [3.65, 2.29, 8.17], "Al53": [4.74, 5.85, 9.6], "Al54": [2.29, 7.85, 9.4], "N55": [0.79, 4.61, 3.87], "N56": [3.53, 5.72, 2.81], "N57": [0.39, 3.41, 9.02], "N58": [9.34, 7.14, 3.39], "N59": [7.48, 7.48, 6.11], "N60": [5.32, 9.75, 7.14], "N61": [4.55, 7.74, 5.32], "N62": [1.57, 7.81, 3.53], "N63": [0.93, 6.51, 9.1], "N64": [2.83, 3.93, 7.79], "N65": [2.39, 3.09, 2.1], "N66": [3.68, 1.76, 9.99], "N67": [10.7, 3.88, 6.39], "N68": [8.13, 2.98, 7.82], "N69": [7.93, 10.48, 7.16], "N70": [1.64, 9.71, 9.27], "N71": [3.88, 7.24, 8.48], "N72": [10.51, 8.65, 0.97], "N73": [5.34, 3.69, 1.46], "N74": [2.52, 7.71, 0.72], "N75": [2.37, 1.4, 7.1], "N76": [3.26, 4.91, 10.36], "N77": [5.11, 0.66, 1.93], "N78": [10.51, 0.79, 7.04], "N79": [9.68, 8.77, 8.57], "N80": [5.3, 2.29, 7.2], "N81": [2.29, 8.91, 6.43], "N82": [6.5, 5.85, 3.45], "N83": [7.02, 9.94, 4.32], "N84": [5.84, 4.86, 5.97], "N85": [10.11, 9.33, 5.25], "N86": [6.37, 5.2, 8.84], "N87": [0.86, 1.57, 4.19], "N88": [4.47, 8.69, 2.73], "N89": [8.46, 3.47, 0.13], "N90": [6.22, 2.47, 4.19], "N91": [2.58, 5.88, 5.79], "N92": [8.96, 5.8, 8.41], "N93": [6.87, 8.1, 9.02], "N94": [9.37, 0.86, 10.11], "N95": [3.4, 3.2, 4.99], "N96": [10.62, 6.93, 6.13], "N97": [10.56, 2.64, 1.69], "N98": [3.75, 0.51, 4.64], "N99": [8.46, 6.46, 0.81], "N100": [8.97, 1.82, 4.99], "N101": [0.66, 5.66, 1.41], "N102": [6.74, 0.72, 9.64], "N103": [7.73, 1.5, 2.19], "N104": [7.48, 9.09, 1.38], "N105": [2.2, 10.48, 1.74], "N106": [8.65, 4.13, 3.47], "N107": [4.48, 9.54, 10.19]}}, "gap_in_hse06_ev": 3.49, "gap_in_r2scan_ev": 2.74, "levels": [{"charges": "+3/+2", "above_valence_edge_in_hse06_ev": 1.93, "below_conduction_edge_in_hse06_ev": 1.56, "above_valence_edge_in_r2scan_ev": 1.31}, {"charges": "+2/+1", "above_valence_edge_in_hse06_ev": 2.07, "below_conduction_edge_in_hse06_ev": 1.41, "above_valence_edge_in_r2scan_ev": 1.59}, {"charges": "+1/0", "above_valence_edge_in_hse06_ev": 2.81, "below_conduction_edge_in_hse06_ev": 0.68, "above_valence_edge_in_r2scan_ev": 2.08, "notes_on_hse06": ["Here a carrier lies mainly on the film's atoms beyond the defect's first neighbours at charge 0, in a trap that the film has anyway or that the defect made, or the defect has moved."]}, {"charges": "0/−1", "above_valence_edge_in_hse06_ev": 2.43, "below_conduction_edge_in_hse06_ev": 1.06, "above_valence_edge_in_r2scan_ev": 1.94, "notes_on_hse06": ["Here a carrier lies mainly on the film's atoms beyond the defect's first neighbours at charge 0 and −1, in a trap that the film has anyway or that the defect made, or the defect has moved."]}, {"charges": "+1/−1", "above_valence_edge_in_hse06_ev": 2.62, "below_conduction_edge_in_hse06_ev": 0.87, "above_valence_edge_in_r2scan_ev": 2.01, "notes_on_hse06": ["Here a carrier lies mainly on the film's atoms beyond the defect's first neighbours at charge −1, in a trap that the film has anyway or that the defect made, or the defect has moved."]}], "vertical_levels": [{"from_charge": "+3", "to_charge": "+2", "above_valence_edge_in_hse06_ev": 2.94, "below_conduction_edge_in_hse06_ev": 0.55}, {"from_charge": "+2", "to_charge": "+3", "above_valence_edge_in_hse06_ev": 0.38, "below_conduction_edge_in_hse06_ev": 3.11}, {"from_charge": "+2", "to_charge": "+1", "above_valence_edge_in_hse06_ev": 2.96, "below_conduction_edge_in_hse06_ev": 0.53}, {"from_charge": "+1", "to_charge": "+2", "above_valence_edge_in_hse06_ev": 0.86, "below_conduction_edge_in_hse06_ev": 2.63}], "u_by_charge_in_hse06_ev": {"+2": 0.14}, "neutral_formation_energy_as_first_relaxed_in_hse06_ev": 5.45, "neutral_formation_energy_as_first_relaxed_in_r2scan_ev": 5.69, "states_in_hse06": [{"charge": "+3", "unpaired_electrons": 0, "lowest_of_the_charges_tried_at_fermi_levels": "below 1.93 eV", "formation_energy_in_hse06_ev": -3.93, "formation_energy_in_r2scan_ev": -1.96, "correction_included_in_hse06_ev": 0.73, "N_atoms_that_moved_over_1.2_angstrom_and_may_have_moved_the_defect": 3, "unpaired_electrons_tried_in_either_method": [0], "starts": {"HSE06": 1, "r²SCAN": 12}, "largest_force_ev_per_angstrom": 0.007, "relaxed_positions_of_atoms_that_moved_over_0.15_angstrom": {"Al6": [2.82, 4.11, 3.47], "Al9": [4.02, 4.46, 6.09], "Al14": [3.2, 7.08, 6.87], "Al20": [0.67, 2.35, 7.36], "Al45": [1.79, 4.93, 8.84], "Al46": [0.88, 5.06, 5.8], "Al50": [4.0, 9.38, 5.79], "Al52": [3.66, 1.97, 8.19], "N61": [4.33, 7.42, 5.36], "N64": [3.21, 4.84, 10.11], "N67": [10.54, 3.78, 6.35], "N76": [5.45, 6.72, 11.17], "N91": [2.52, 5.26, 6.91]}}, {"charge": "+2", "unpaired_electrons": 1, "carriers": "on or beside the defect", "lowest_of_the_charges_tried_at_fermi_levels": "above 1.93 eV and below 2.07 eV", "formation_energy_in_hse06_ev": -2.0, "formation_energy_in_r2scan_ev": -0.65, "correction_included_in_hse06_ev": 0.27, "N_atoms_that_moved_over_1.2_angstrom_and_may_have_moved_the_defect": 2, "atoms_with_most_spin": [{"atom": "Al52", "spin": 0.32, "from_where_the_vacancy_was_made_angstrom": 5.7, "bonds": "N at 1.86, N at 1.87, N at 1.92, Al at 2.85 Å"}, {"atom": "Al9", "spin": 0.21, "from_where_the_vacancy_was_made_angstrom": 5.6, "bonds": "N at 1.82, N at 1.89, N at 1.98, Al at 2.85 Å"}], "unpaired_electrons_tried_in_either_method": [1], "starts": {"HSE06": 1, "r²SCAN": 29}, "largest_force_ev_per_angstrom": 0.021, "relaxed_positions_of_atoms_that_moved_over_0.15_angstrom": {"Al9": [3.94, 4.37, 6.3], "Al14": [3.19, 7.11, 6.85], "Al20": [0.69, 2.35, 7.35], "Al45": [1.83, 4.94, 8.81], "Al46": [0.85, 5.1, 5.8], "N61": [4.32, 7.47, 5.35], "N64": [3.2, 4.86, 10.15], "N67": [10.55, 3.79, 6.35], "N76": [5.44, 6.72, 11.16], "N91": [2.43, 5.37, 6.86]}}, {"charge": "+1", "unpaired_electrons": 0, "carriers": "on or beside the defect", "lowest_of_the_charges_tried_at_fermi_levels": "above 2.07 eV and below 2.62 eV", "formation_energy_in_hse06_ev": 0.07, "formation_energy_in_r2scan_ev": 0.93, "correction_included_in_hse06_ev": 0.03, "N_atoms_that_moved_over_1.2_angstrom_and_may_have_moved_the_defect": 2, "shortest_new_or_shortened_unbridged_contacts_between_the_films_cations": ["Al9–Al52 at 2.59 Å"], "unpaired_electrons_tried_in_either_method": [0, 2], "starts": {"HSE06": 1, "r²SCAN": 37}, "largest_force_ev_per_angstrom": 0.016, "relaxed_positions_of_atoms_that_moved_over_0.15_angstrom": {"Al9": [3.82, 4.33, 6.48], "Al14": [3.19, 7.13, 6.82], "Al20": [0.71, 2.35, 7.35], "Al45": [1.89, 4.91, 8.77], "Al46": [0.82, 5.13, 5.79], "Al47": [8.68, 1.67, 6.72], "N61": [4.33, 7.5, 5.34], "N64": [3.19, 4.88, 10.19], "N67": [10.55, 3.8, 6.35], "N76": [5.43, 6.72, 11.16], "N91": [2.36, 5.47, 6.8]}}, {"charge": "0", "unpaired_electrons": 1, "carriers": "some trapped elsewhere in the film", "formation_energy_in_hse06_ev": 2.88, "formation_energy_in_r2scan_ev": 3.01, "N_atoms_that_moved_over_1.2_angstrom_and_may_have_moved_the_defect": 3, "atoms_with_most_spin": [{"atom": "Al52", "spin": 0.32, "from_where_the_vacancy_was_made_angstrom": 5.8, "bonds": "N at 1.86, N at 1.87, N at 1.92, Al at 2.82 Å"}, {"atom": "Al9", "spin": 0.21, "from_where_the_vacancy_was_made_angstrom": 5.6, "bonds": "N at 1.83, N at 1.90, N at 2.00, Al at 2.82 Å"}], "trapped_pairs": [{"what": "a pair of electrons", "mainly_on": [{"atom": "Al8", "share": 0.21, "from_where_the_vacancy_was_made_angstrom": 7.3, "bonds": "N at 1.88, N at 1.89, N at 1.94 Å"}, {"atom": "Al28", "share": 0.18, "from_where_the_vacancy_was_made_angstrom": 4.7, "bonds": "N at 1.86, N at 1.90, N at 1.95, Al at 2.44 Å"}, {"atom": "Al23", "share": 0.11, "from_where_the_vacancy_was_made_angstrom": 5.2, "bonds": "N at 1.78, N at 1.90, N at 1.95, Al at 2.44 Å"}]}], "other_minima": [{"uncorrected_energy_over_this_in_hse06_ev": 0.45, "unpaired_electrons": 1}, {"uncorrected_energy_over_this_in_hse06_ev": 0.57, "unpaired_electrons": 1}, {"uncorrected_energy_over_this_in_hse06_ev": 0.72, "unpaired_electrons": 1, "carriers": "on or beside the defect"}, {"uncorrected_energy_over_this_in_hse06_ev": 2.85, "unpaired_electrons": 1, "carriers": "on or beside the defect"}], "unpaired_electrons_tried_in_either_method": [1], "starts": {"HSE06": 5, "r²SCAN": 36}, "largest_force_ev_per_angstrom": 0.035, "relaxed_positions_of_atoms_that_moved_over_0.15_angstrom": {"Al4": [10.11, 3.18, 4.58], "Al8": [10.05, 0.36, 4.25], "Al9": [3.93, 4.33, 6.32], "Al10": [7.1, 7.61, 0.41], "Al14": [3.2, 7.11, 6.87], "Al20": [0.69, 2.32, 7.41], "Al23": [8.45, 0.32, 1.3], "Al28": [9.28, 8.71, 2.42], "Al38": [10.38, 6.83, 0.39], "Al45": [1.81, 4.95, 8.84], "Al46": [0.87, 5.06, 5.82], "N55": [0.93, 4.65, 3.97], "N61": [4.32, 7.47, 5.35], "N64": [3.2, 4.89, 10.16], "N67": [10.56, 3.74, 6.35], "N76": [5.51, 6.75, 11.17], "N78": [10.49, 0.9, 7.35], "N91": [2.44, 5.36, 6.89], "N102": [6.68, 0.73, 9.45], "N103": [7.65, 1.66, 2.16], "N104": [7.63, 9.12, 1.48]}}, {"charge": "−1", "unpaired_electrons": 0, "carriers": "some trapped elsewhere in the film", "lowest_of_the_charges_tried_at_fermi_levels": "above 2.62 eV", "formation_energy_in_hse06_ev": 5.31, "formation_energy_in_r2scan_ev": 4.95, "correction_included_in_hse06_ev": 0.39, "N_atoms_that_moved_over_1.2_angstrom_and_may_have_moved_the_defect": 2, "shortest_new_or_shortened_unbridged_contacts_between_the_films_cations": ["Al9–Al52 at 2.56 Å"], "trapped_pairs": [{"what": "a pair of electrons", "mainly_on": [{"atom": "Al8", "share": 0.21, "from_where_the_vacancy_was_made_angstrom": 7.3, "bonds": "N at 1.88, N at 1.89, N at 1.94 Å"}, {"atom": "Al28", "share": 0.18, "from_where_the_vacancy_was_made_angstrom": 4.7, "bonds": "N at 1.86, N at 1.89, N at 1.95, Al at 2.44 Å"}, {"atom": "Al23", "share": 0.11, "from_where_the_vacancy_was_made_angstrom": 5.2, "bonds": "N at 1.78, N at 1.90, N at 1.95, Al at 2.44 Å"}]}], "unpaired_electrons_tried_in_either_method": [0], "starts": {"HSE06": 1, "r²SCAN": 51}, "largest_force_ev_per_angstrom": 0.03, "relaxed_positions_of_atoms_that_moved_over_0.15_angstrom": {"Al4": [10.1, 3.18, 4.59], "Al8": [10.04, 0.37, 4.25], "Al9": [3.79, 4.29, 6.5], "Al10": [7.1, 7.6, 0.41], "Al14": [3.2, 7.13, 6.85], "Al20": [0.7, 2.31, 7.41], "Al23": [8.44, 0.32, 1.3], "Al28": [9.28, 8.71, 2.42], "Al38": [10.38, 6.82, 0.39], "Al45": [1.86, 4.92, 8.81], "Al46": [0.82, 5.08, 5.81], "Al48": [7.42, 1.22, 4.01], "N55": [0.92, 4.66, 3.97], "N61": [4.33, 7.49, 5.35], "N64": [3.19, 4.9, 10.2], "N67": [10.56, 3.74, 6.35], "N76": [5.51, 6.75, 11.17], "N78": [10.48, 0.9, 7.35], "N80": [5.32, 2.2, 7.07], "N91": [2.36, 5.46, 6.84], "N102": [6.69, 0.7, 9.46], "N103": [7.66, 1.65, 2.17], "N104": [7.62, 9.11, 1.47]}}]}